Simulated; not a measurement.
{"material": "amorphous Zr₀.₆Si₀.₄O₁.₄₅N₀.₃₆ on 4H-SiC", "family": "amorphous insulators on GaN and silicon carbide", "design": {"channel": "4H-SiC", "host": "Zr", "guest": "Si", "share": 0.4, "nitrogen": 0.2}, "what": "one periodic stack of amorphous Zr₀.₆Si₀.₄O₁.₄₅N₀.₃₆ and 4H-SiC(0001), with two interfaces", "formula": "Zr21C120H24N14O61Si134", "method": "Quenched from the melt with the learned potential PET-MAD, and partly relaxed in r²SCAN with the channel's inner planes held. The barriers use this stack's line-up, HSE06 edges for the channel, and dielectric-dependent PBE0 edges for the vibrating glass. The channel is two mirrored halves, whose backs are capped with hydrogen and face each other across a gap.", "check_against_measurements": {"summary": "Barriers for holes were compared with 18 photoemission values from three groups, mostly of simple oxides on GaN. A change of insulator within one group's values was 0.63 eV off, against 1.03 eV for predicting no change, but among the metal oxides alone it was hardly better than predicting no change. Barriers for electrons failed the same check (1.6 eV off, no better than no change), and oxynitrides, the interface's own dipole and the other properties are unchecked.", "properties": {"barrier for holes": {"bar": "missed, with an error in a change of 0.63 eV, where 0.5 was allowed and predicting no change gives 1.03", "least_change_taken_as_resolved": "0.65 eV"}}, "failed": {"barrier for electrons": "an error in a change of 1.63 eV, against a bar of 0.50 and 1.60 for predicting no change"}}, "known_limit": "Against 12 measured cases on GaN and SiC, ten of this method's conduction edges were within about 0.8 eV, as often high as low. MgO's was about 3 eV too low, and that of an oxide of Al and Ti 1.5 eV too high. So a change in the barrier for electrons between insulators was no better than predicting none.", "caveats": ["By our own rule, a cell is partly crystallised if its cations' strongest Bragg peak is over half a perfect crystal's. Glassy ones have 0.15 to 0.4 of it, and some lie between.", "The hybrid's gaps of these glasses can miss those of real films by about 2 eV either way. Silica's is 9.9 eV against a measured 8.9 (Afanas'ev and Stesmans, 2000), and MgO's barriers on GaN are 2.3 eV for holes and 0.1 for electrons, against a measured 1.2 and 2.8 (Supardan and colleagues, 2019)."], "quench_ps": 13.8, "partly_crystallised": false, "strongest_bragg_peak_of_the_cations": 0.216, "barriers_ev": {"electrons": 0.673, "holes": 1.595}, "r2scan_gap_at_one_k_point_ev": 2.454, "largest_force_left_ev_angstrom": 0.235, "structure_from_learned_potential": {"lattice_angstrom": [[9.228, 5.328, 0.0], [-9.228, 5.328, 0.0], [0.0, 0.0, 43.984]], "sites_fractional": [["Si", 0.0029, 0.5022, 0.623], ["Si", 0.1645, 0.8334, 0.6238], ["Si", 0.0013, 0.0022, 0.6217], ["Si", 0.1651, 0.3312, 0.6206], ["Si", 0.3361, 0.6677, 0.6232], ["Si", 0.331, 0.1675, 0.6256], ["Si", 0.4982, 0.4997, 0.6227], ["Si", 0.6694, 0.8367, 0.6251], ["Si", 0.5016, 0.0043, 0.6233], ["Si", 0.667, 0.3355, 0.6211], ["Si", 0.8319, 0.6672, 0.6256], ["Si", 0.8332, 0.1688, 0.6222], ["C", 0.1688, 0.6688, 0.6089], ["C", 0.3328, 0.0016, 0.6105], ["C", 0.1694, 0.1676, 0.6077], ["C", 0.3327, 0.5002, 0.6081], ["C", 0.5021, 0.8366, 0.6101], ["C", 0.4983, 0.3321, 0.6091], ["C", 0.6667, 0.6685, 0.6098], ["C", 0.833, 0.0022, 0.6089], ["C", 0.6669, 0.1685, 0.6077], ["C", 0.8351, 0.5023, 0.6093], ["C", 0.9979, 0.8321, 0.6091], ["C", 0.9991, 0.3346, 0.6083], ["Si", 0.167, 0.6672, 0.566], ["Si", 0.333, 0.0005, 0.5666], ["Si", 0.1678, 0.1667, 0.5655], ["Si", 0.3334, 0.5002, 0.5655], ["Si", 0.5005, 0.834, 0.5664], ["Si", 0.4991, 0.3326, 0.566], ["Si", 0.6671, 0.6674, 0.5665], ["Si", 0.8328, 0.0, 0.5659], ["Si", 0.6666, 0.1667, 0.5653], ["Si", 0.8338, 0.5009, 0.566], ["Si", 0.9992, 0.8324, 0.5662], ["Si", 0.9995, 0.3335, 0.5655], ["C", 0.1667, 0.5, 0.5516], ["C", 0.3333, 0.8333, 0.5516], ["C", 0.1667, 1.0, 0.5516], ["C", 0.3333, 0.3333, 0.5516], ["C", 0.5, 0.6667, 0.5516], ["C", 0.5, 0.1667, 0.5516], ["C", 0.6667, 0.5, 0.5516], ["C", 0.8333, 0.8333, 0.5516], ["C", 0.6667, 1.0, 0.5516], ["C", 0.8333, 0.3333, 0.5516], ["C", 0.0, 0.6667, 0.5516], ["C", 0.0, 0.1667, 0.5516], ["Si", 0.1667, 0.5, 0.5086], ["Si", 0.3333, 0.8333, 0.5086], ["Si", 0.1667, 1.0, 0.5086], ["Si", 0.3333, 0.3333, 0.5086], ["Si", 0.5, 0.6667, 0.5086], ["Si", 0.5, 0.1667, 0.5086], ["Si", 0.6667, 0.5, 0.5086], ["Si", 0.8333, 0.8333, 0.5086], ["Si", 0.6667, 1.0, 0.5086], ["Si", 0.8333, 0.3333, 0.5086], ["Si", 0.0, 0.6667, 0.5086], ["Si", 0.0, 0.1667, 0.5086], ["C", 0.1667, 0.6667, 0.4942], ["C", 0.3333, 0.0, 0.4942], ["C", 0.1667, 0.1667, 0.4942], ["C", 0.3333, 0.5, 0.4942], ["C", 0.5, 0.8333, 0.4942], ["C", 0.5, 0.3333, 0.4942], ["C", 0.6667, 0.6667, 0.4942], ["C", 0.8333, 0.0, 0.4942], ["C", 0.6667, 0.1667, 0.4942], ["C", 0.8333, 0.5, 0.4942], ["C", 0.0, 0.8333, 0.4942], ["C", 0.0, 0.3333, 0.4942], ["Si", 0.1667, 0.6667, 0.4513], ["Si", 0.3333, 0.0, 0.4513], ["Si", 0.1667, 0.1667, 0.4513], ["Si", 0.3333, 0.5, 0.4513], ["Si", 0.5, 0.8333, 0.4513], ["Si", 0.5, 0.3333, 0.4513], ["Si", 0.6667, 0.6667, 0.4513], ["Si", 0.8333, 0.0, 0.4513], ["Si", 0.6667, 0.1667, 0.4513], ["Si", 0.8333, 0.5, 0.4513], ["Si", 0.0, 0.8333, 0.4513], ["Si", 0.0, 0.3333, 0.4513], ["C", 1.0, 0.5, 0.4371], ["C", 0.1667, 0.8333, 0.4371], ["C", 0.0, 0.0, 0.4371], ["C", 0.1667, 0.3333, 0.4371], ["C", 0.3333, 0.6667, 0.4371], ["C", 0.3333, 0.1667, 0.4371], ["C", 0.5, 0.5, 0.4371], ["C", 0.6667, 0.8333, 0.4371], ["C", 0.5, 1.0, 0.4371], ["C", 0.6667, 0.3333, 0.4371], ["C", 0.8333, 0.6667, 0.4371], ["C", 0.8333, 0.1667, 0.4371], ["Si", 1.0, 0.5, 0.3941], ["Si", 0.1667, 0.8333, 0.3941], ["Si", 0.0, 0.0, 0.3941], ["Si", 0.1667, 0.3333, 0.3941], ["Si", 0.3333, 0.6667, 0.3941], ["Si", 0.3333, 0.1667, 0.3941], ["Si", 0.5, 0.5, 0.3941], ["Si", 0.6667, 0.8333, 0.3941], ["Si", 0.5, 1.0, 0.3941], ["Si", 0.6667, 0.3333, 0.3941], ["Si", 0.8333, 0.6667, 0.3941], ["Si", 0.8333, 0.1667, 0.3941], ["C", 0.1667, 0.6667, 0.3797], ["C", 0.3333, 0.0, 0.3797], ["C", 0.1667, 0.1667, 0.3797], ["C", 0.3333, 0.5, 0.3797], ["C", 0.5, 0.8333, 0.3797], ["C", 0.5, 0.3333, 0.3797], ["C", 0.6667, 0.6667, 0.3797], ["C", 0.8333, 0.0, 0.3797], ["C", 0.6667, 0.1667, 0.3797], ["C", 0.8333, 0.5, 0.3797], ["C", 0.0, 0.8333, 0.3797], ["C", 0.0, 0.3333, 0.3797], ["H", 0.1667, 0.6667, 0.3554], ["H", 0.3333, 0.0, 0.3554], ["H", 0.1667, 0.1667, 0.3554], ["H", 0.3333, 0.5, 0.3554], ["H", 0.5, 0.8333, 0.3554], ["H", 0.5, 0.3333, 0.3554], ["H", 0.6667, 0.6667, 0.3554], ["H", 0.8333, 0.0, 0.3554], ["H", 0.6667, 0.1667, 0.3554], ["H", 0.8333, 0.5, 0.3554], ["H", 0.0, 0.8333, 0.3554], ["H", 0.0, 0.3333, 0.3554], ["Si", 0.9964, 0.5021, 0.0006], ["Si", 0.1594, 0.8325, 0.0006], ["Si", 0.0001, 0.007, 0.0025], ["Si", 0.1667, 0.337, 0.0009], ["Si", 0.3296, 0.6749, 0.997], ["Si", 0.3277, 0.1637, 0.9983], ["Si", 0.502, 0.5103, 0.9994], ["Si", 0.6727, 0.8421, 0.999], ["Si", 0.5016, 0.0041, 0.9996], ["Si", 0.671, 0.3341, 0.998], ["Si", 0.8299, 0.6693, 0.001], ["Si", 0.8304, 0.1657, 0.0026], ["C", 0.1639, 0.6682, 0.0142], ["C", 0.3313, 0.9999, 0.0134], ["C", 0.1682, 0.171, 0.015], ["C", 0.3329, 0.5071, 0.0128], ["C", 0.5007, 0.8358, 0.0125], ["C", 0.4993, 0.3354, 0.0106], ["C", 0.6663, 0.6727, 0.0152], ["C", 0.8335, 0.0028, 0.016], ["C", 0.6653, 0.1687, 0.0151], ["C", 0.8312, 0.5025, 0.0143], ["C", 0.9969, 0.8373, 0.0149], ["C", 0.9984, 0.3356, 0.0144], ["Si", 0.1666, 0.6669, 0.0571], ["Si", 0.3332, 0.0001, 0.0568], ["Si", 0.1674, 0.1675, 0.0576], ["Si", 0.3337, 0.5021, 0.0566], ["Si", 0.5, 0.8331, 0.0564], ["Si", 0.5, 0.3336, 0.0559], ["Si", 0.6664, 0.6679, 0.0575], ["Si", 0.8328, 0.9997, 0.0582], ["Si", 0.6661, 0.1671, 0.0575], ["Si", 0.8326, 0.5001, 0.0572], ["Si", 0.9993, 0.8338, 0.0576], ["Si", 0.9998, 0.3339, 0.0575], ["C", 0.1667, 0.5, 0.0714], ["C", 0.3333, 0.8333, 0.0714], ["C", 0.1667, 1.0, 0.0714], ["C", 0.3333, 0.3333, 0.0714], ["C", 0.5, 0.6667, 0.0714], ["C", 0.5, 0.1667, 0.0714], ["C", 0.6667, 0.5, 0.0714], ["C", 0.8333, 0.8333, 0.0714], ["C", 0.6667, 1.0, 0.0714], ["C", 0.8333, 0.3333, 0.0714], ["C", 0.0, 0.6667, 0.0714], ["C", 0.0, 0.1667, 0.0714], ["Si", 0.1667, 0.5, 0.1145], ["Si", 0.3333, 0.8333, 0.1145], ["Si", 0.1667, 1.0, 0.1145], ["Si", 0.3333, 0.3333, 0.1145], ["Si", 0.5, 0.6667, 0.1145], ["Si", 0.5, 0.1667, 0.1145], ["Si", 0.6667, 0.5, 0.1145], ["Si", 0.8333, 0.8333, 0.1145], ["Si", 0.6667, 1.0, 0.1145], ["Si", 0.8333, 0.3333, 0.1145], ["Si", 0.0, 0.6667, 0.1145], ["Si", 0.0, 0.1667, 0.1145], ["C", 0.1667, 0.6667, 0.1288], ["C", 0.3333, 0.0, 0.1288], ["C", 0.1667, 0.1667, 0.1288], ["C", 0.3333, 0.5, 0.1288], ["C", 0.5, 0.8333, 0.1288], ["C", 0.5, 0.3333, 0.1288], ["C", 0.6667, 0.6667, 0.1288], ["C", 0.8333, 0.0, 0.1288], ["C", 0.6667, 0.1667, 0.1288], ["C", 0.8333, 0.5, 0.1288], ["C", 0.0, 0.8333, 0.1288], ["C", 0.0, 0.3333, 0.1288], ["Si", 0.1667, 0.6667, 0.1717], ["Si", 0.3333, 0.0, 0.1717], ["Si", 0.1667, 0.1667, 0.1717], ["Si", 0.3333, 0.5, 0.1717], ["Si", 0.5, 0.8333, 0.1717], ["Si", 0.5, 0.3333, 0.1717], ["Si", 0.6667, 0.6667, 0.1717], ["Si", 0.8333, 0.0, 0.1717], ["Si", 0.6667, 0.1667, 0.1717], ["Si", 0.8333, 0.5, 0.1717], ["Si", 0.0, 0.8333, 0.1717], ["Si", 0.0, 0.3333, 0.1717], ["C", 1.0, 0.5, 0.1859], ["C", 0.1667, 0.8333, 0.1859], ["C", 0.0, 0.0, 0.1859], ["C", 0.1667, 0.3333, 0.1859], ["C", 0.3333, 0.6667, 0.1859], ["C", 0.3333, 0.1667, 0.1859], ["C", 0.5, 0.5, 0.1859], ["C", 0.6667, 0.8333, 0.1859], ["C", 0.5, 1.0, 0.1859], ["C", 0.6667, 0.3333, 0.1859], ["C", 0.8333, 0.6667, 0.1859], ["C", 0.8333, 0.1667, 0.1859], ["Si", 1.0, 0.5, 0.229], ["Si", 0.1667, 0.8333, 0.229], ["Si", 0.0, 0.0, 0.229], ["Si", 0.1667, 0.3333, 0.229], ["Si", 0.3333, 0.6667, 0.229], ["Si", 0.3333, 0.1667, 0.229], ["Si", 0.5, 0.5, 0.229], ["Si", 0.6667, 0.8333, 0.229], ["Si", 0.5, 1.0, 0.229], ["Si", 0.6667, 0.3333, 0.229], ["Si", 0.8333, 0.6667, 0.229], ["Si", 0.8333, 0.1667, 0.229], ["C", 0.1667, 0.6667, 0.2433], ["C", 0.3333, 0.0, 0.2433], ["C", 0.1667, 0.1667, 0.2433], ["C", 0.3333, 0.5, 0.2433], ["C", 0.5, 0.8333, 0.2433], ["C", 0.5, 0.3333, 0.2433], ["C", 0.6667, 0.6667, 0.2433], ["C", 0.8333, 0.0, 0.2433], ["C", 0.6667, 0.1667, 0.2433], ["C", 0.8333, 0.5, 0.2433], ["C", 0.0, 0.8333, 0.2433], ["C", 0.0, 0.3333, 0.2433], ["H", 0.1667, 0.6667, 0.2676], ["H", 0.3333, 0.0, 0.2676], ["H", 0.1667, 0.1667, 0.2676], ["H", 0.3333, 0.5, 0.2676], ["H", 0.5, 0.8333, 0.2676], ["H", 0.5, 0.3333, 0.2676], ["H", 0.6667, 0.6667, 0.2676], ["H", 0.8333, 0.0, 0.2676], ["H", 0.6667, 0.1667, 0.2676], ["H", 0.8333, 0.5, 0.2676], ["H", 0.0, 0.8333, 0.2676], ["H", 0.0, 0.3333, 0.2676], ["O", 0.988, 0.6901, 0.9093], ["O", 0.1679, 0.3347, 0.964], ["O", 0.9296, 0.5039, 0.7682], ["Si", 0.7155, 0.0912, 0.8202], ["Zr", 0.3736, 0.6315, 0.8084], ["Zr", 0.423, 0.1242, 0.7207], ["O", 0.122, 0.7774, 0.8091], ["O", 0.6663, 0.3229, 0.6595], ["Si", 0.8598, 0.0191, 0.9434], ["Si", 0.1284, 0.3489, 0.7508], ["Zr", 0.6421, 0.5054, 0.6898], ["O", 0.8279, 0.1443, 0.8489], ["O", 1.0, 0.0243, 0.9644], ["O", 0.269, 0.9029, 0.9165], ["N", 0.1277, 0.601, 0.7149], ["O", 0.8776, 0.8942, 0.8545], ["O", 0.4159, 0.3542, 0.8673], ["O", 0.3392, 0.6549, 0.6601], ["N", 0.1792, 0.1581, 0.899], ["Zr", 0.5243, 0.5039, 0.7563], ["Zr", 0.1495, 0.666, 0.7564], ["N", 0.539, 0.0331, 0.8294], ["N", 0.6221, 0.6412, 0.72], ["Si", 0.7396, 0.8415, 0.7859], ["Si", 0.7486, 0.4363, 0.8627], ["Si", 0.6745, 0.1806, 0.673], ["O", 0.7133, 0.5396, 0.7709], ["O", 0.5246, 0.5519, 0.9628], ["O", 0.3154, 0.7569, 0.8307], ["O", 0.8276, 0.1443, 0.9655], ["N", 0.7075, 0.8549, 0.9589], ["O", 0.1961, 0.0138, 0.7864], ["Zr", 0.1196, 0.6821, 0.8519], ["Zr", 0.8556, 0.7424, 0.887], ["Si", 0.4636, 0.916, 0.7435], ["O", 0.8162, 0.1781, 0.6601], ["O", 0.8882, 0.8378, 0.7958], ["N", 0.9923, 0.7519, 0.7391], ["Zr", 0.1452, 0.1607, 0.6889], ["Si", 0.4031, 0.6539, 0.8855], ["O", 0.3101, 0.6929, 0.9599], ["O", 0.81, 0.6674, 0.9639], ["O", 0.1271, 0.8183, 0.9639], ["N", 0.8271, 0.6482, 0.6647], ["N", 0.2111, 0.3558, 0.7178], ["Zr", 0.1949, 0.4993, 0.6865], ["O", 0.5527, 0.0996, 0.8922], ["O", 0.6788, 0.5471, 0.8549], ["O", 0.0787, 0.8398, 0.8628], ["Zr", 0.0586, 0.9281, 0.8235], ["O", 0.6802, 0.6559, 0.9125], ["O", 0.1859, 0.444, 0.825], ["O", 0.1402, 0.2489, 0.779], ["O", 0.7174, 0.9512, 0.8064], ["Zr", 0.149, 0.9896, 0.9322], ["O", 0.3193, 0.1686, 0.6634], ["Zr", 0.9491, 0.0877, 0.8733], ["O", 0.8048, 0.489, 0.7185], ["O", 0.9902, 0.4996, 0.963], ["N", 0.5064, 0.0844, 0.76], ["O", 0.293, 0.1317, 0.9615], ["Zr", 0.3571, 0.9453, 0.8007], ["O", 0.9208, 0.9238, 0.9143], ["O", 0.2184, 0.0829, 0.7249], ["Si", 0.6765, 0.6816, 0.9481], ["O", 0.3478, 0.0918, 0.8549], ["O", 0.4956, 0.488, 0.6595], ["O", 0.9593, 0.0116, 0.712], ["Zr", 0.8415, 0.324, 0.9307], ["Zr", 0.135, 0.6616, 0.9312], ["O", 0.68, 0.847, 0.6621], ["O", 0.6299, 0.2916, 0.8465], ["O", 0.6614, 0.1918, 0.7092], ["O", 0.5211, 0.7991, 0.9032], ["Si", 0.2182, 0.3176, 0.8128], ["O", 0.9099, 0.5296, 0.849], ["N", 0.4695, 0.6307, 0.8518], ["O", 0.5892, 0.9052, 0.7258], ["O", 0.8072, 0.9073, 0.7532], ["O", 0.527, 0.0373, 0.6608], ["O", 0.7653, 0.3992, 0.8977], ["O", 0.954, 0.2805, 0.7436], ["O", 0.5125, 0.0124, 0.9627], ["Zr", 0.4675, 0.9355, 0.9213], ["O", 0.2568, 0.6808, 0.8871], ["O", 0.6995, 0.3248, 0.9619], ["N", 0.1485, 0.1687, 0.8384], ["O", 0.3409, 0.903, 0.7192], ["Si", 0.5196, 0.1275, 0.8577], ["O", 0.0182, 0.5084, 0.6607], ["Zr", 0.0308, 0.9566, 0.7509], ["Zr", 0.1627, 0.338, 0.9205], ["Si", 0.2764, 0.1941, 0.8661], ["O", 0.5804, 0.6957, 0.7845], ["O", 0.0114, 0.0173, 0.6578], ["Si", 0.5007, 0.4924, 0.8446], ["O", 0.0509, 0.447, 0.9133], ["O", 0.2128, 0.512, 0.7674], ["O", 0.3383, 0.5071, 0.906], ["O", 0.5067, 0.347, 0.7264], ["O", 0.1525, 0.8227, 0.6609], ["O", 0.1525, 0.3227, 0.658], ["N", 0.9051, 0.1554, 0.9152], ["Si", 0.8543, 0.5853, 0.75], ["Zr", 0.0118, 0.6766, 0.6893], ["N", 0.3719, 0.7979, 0.7726], ["Zr", 0.778, 0.2821, 0.7531], ["Zr", 0.7271, 0.8574, 0.7067], ["N", 0.4118, 0.4267, 0.8079], ["O", 0.7729, 0.2154, 0.7941]]}, "structure_after_r2scan": {"lattice_angstrom": [[9.228, 5.328, 0.0], [-9.228, 5.328, 0.0], [0.0, 0.0, 43.984]], "sites_fractional": [["Si", 0.0035, 0.4996, 0.6227], ["Si", 0.1647, 0.8309, 0.6238], ["Si", 0.0013, 0.0007, 0.6219], ["Si", 0.1649, 0.3278, 0.6207], ["Si", 0.336, 0.6653, 0.6232], ["Si", 0.3317, 0.165, 0.6248], ["Si", 0.4989, 0.4977, 0.6228], ["Si", 0.6699, 0.8338, 0.6252], ["Si", 0.5014, 0.0015, 0.6233], ["Si", 0.6673, 0.3328, 0.621], ["Si", 0.8325, 0.6652, 0.6254], ["Si", 0.8334, 0.1665, 0.622], ["C", 0.1691, 0.6669, 0.6089], ["C", 0.333, 0.9989, 0.6104], ["C", 0.1692, 0.1652, 0.6076], ["C", 0.3328, 0.4977, 0.6084], ["C", 0.5025, 0.8345, 0.6104], ["C", 0.4993, 0.3308, 0.6091], ["C", 0.6667, 0.6665, 0.6098], ["C", 0.833, 0.0, 0.609], ["C", 0.6668, 0.1662, 0.6077], ["C", 0.8353, 0.4999, 0.6094], ["C", 0.9985, 0.8311, 0.6093], ["C", 0.9996, 0.3321, 0.6083], ["Si", 0.1671, 0.6668, 0.566], ["Si", 0.333, 0.9998, 0.5665], ["Si", 0.1677, 0.1664, 0.5654], ["Si", 0.3334, 0.4996, 0.5657], ["Si", 0.5006, 0.8336, 0.5665], ["Si", 0.4992, 0.3324, 0.5659], ["Si", 0.6671, 0.6671, 0.5665], ["Si", 0.8328, 0.9997, 0.566], ["Si", 0.6665, 0.1663, 0.5652], ["Si", 0.8339, 0.5006, 0.566], ["Si", 0.9992, 0.8323, 0.5663], ["Si", 0.9996, 0.333, 0.5655], ["C", 0.1667, 0.5, 0.5516], ["C", 0.3333, 0.8333, 0.5516], ["C", 0.1667, 1.0, 0.5516], ["C", 0.3333, 0.3333, 0.5516], ["C", 0.5, 0.6667, 0.5516], ["C", 0.5, 0.1667, 0.5516], ["C", 0.6667, 0.5, 0.5516], ["C", 0.8333, 0.8333, 0.5516], ["C", 0.6667, 1.0, 0.5516], ["C", 0.8333, 0.3333, 0.5516], ["C", 0.0, 0.6667, 0.5516], ["C", 0.0, 0.1667, 0.5516], ["Si", 0.1667, 0.5, 0.5086], ["Si", 0.3333, 0.8333, 0.5086], ["Si", 0.1667, 1.0, 0.5086], ["Si", 0.3333, 0.3333, 0.5086], ["Si", 0.5, 0.6667, 0.5086], ["Si", 0.5, 0.1667, 0.5086], ["Si", 0.6667, 0.5, 0.5086], ["Si", 0.8333, 0.8333, 0.5086], ["Si", 0.6667, 1.0, 0.5086], ["Si", 0.8333, 0.3333, 0.5086], ["Si", 0.0, 0.6667, 0.5086], ["Si", 0.0, 0.1667, 0.5086], ["C", 0.1667, 0.6667, 0.4942], ["C", 0.3333, 0.0, 0.4942], ["C", 0.1667, 0.1667, 0.4942], ["C", 0.3333, 0.5, 0.4942], ["C", 0.5, 0.8333, 0.4942], ["C", 0.5, 0.3333, 0.4942], ["C", 0.6667, 0.6667, 0.4942], ["C", 0.8333, 0.0, 0.4942], ["C", 0.6667, 0.1667, 0.4942], ["C", 0.8333, 0.5, 0.4942], ["C", 0.0, 0.8333, 0.4942], ["C", 0.0, 0.3333, 0.4942], ["Si", 0.1667, 0.6667, 0.4513], ["Si", 0.3333, 0.0, 0.4513], ["Si", 0.1667, 0.1667, 0.4513], ["Si", 0.3333, 0.5, 0.4513], ["Si", 0.5, 0.8333, 0.4513], ["Si", 0.5, 0.3333, 0.4513], ["Si", 0.6667, 0.6667, 0.4513], ["Si", 0.8333, 0.0, 0.4513], ["Si", 0.6667, 0.1667, 0.4513], ["Si", 0.8333, 0.5, 0.4513], ["Si", 0.0, 0.8333, 0.4513], ["Si", 0.0, 0.3333, 0.4513], ["C", 1.0, 0.5, 0.4371], ["C", 0.1667, 0.8333, 0.4371], ["C", 0.0, 0.0, 0.4371], ["C", 0.1667, 0.3333, 0.4371], ["C", 0.3333, 0.6667, 0.4371], ["C", 0.3333, 0.1667, 0.4371], ["C", 0.5, 0.5, 0.4371], ["C", 0.6667, 0.8333, 0.4371], ["C", 0.5, 1.0, 0.4371], ["C", 0.6667, 0.3333, 0.4371], ["C", 0.8333, 0.6667, 0.4371], ["C", 0.8333, 0.1667, 0.4371], ["Si", 1.0, 0.5, 0.3941], ["Si", 0.1667, 0.8333, 0.3941], ["Si", 0.0, 0.0, 0.3941], ["Si", 0.1667, 0.3333, 0.3941], ["Si", 0.3333, 0.6667, 0.3941], ["Si", 0.3333, 0.1667, 0.3941], ["Si", 0.5, 0.5, 0.3941], ["Si", 0.6667, 0.8333, 0.3941], ["Si", 0.5, 1.0, 0.3941], ["Si", 0.6667, 0.3333, 0.3941], ["Si", 0.8333, 0.6667, 0.3941], ["Si", 0.8333, 0.1667, 0.3941], ["C", 0.1667, 0.6667, 0.3797], ["C", 0.3333, 0.0, 0.3797], ["C", 0.1667, 0.1667, 0.3797], ["C", 0.3333, 0.5, 0.3797], ["C", 0.5, 0.8333, 0.3797], ["C", 0.5, 0.3333, 0.3797], ["C", 0.6667, 0.6667, 0.3797], ["C", 0.8333, 0.0, 0.3797], ["C", 0.6667, 0.1667, 0.3797], ["C", 0.8333, 0.5, 0.3797], ["C", 0.0, 0.8333, 0.3797], ["C", 0.0, 0.3333, 0.3797], ["H", 0.1667, 0.6667, 0.3554], ["H", 0.3333, 0.0, 0.3554], ["H", 0.1667, 0.1667, 0.3554], ["H", 0.3333, 0.5, 0.3554], ["H", 0.5, 0.8333, 0.3554], ["H", 0.5, 0.3333, 0.3554], ["H", 0.6667, 0.6667, 0.3554], ["H", 0.8333, 0.0, 0.3554], ["H", 0.6667, 0.1667, 0.3554], ["H", 0.8333, 0.5, 0.3554], ["H", 0.0, 0.8333, 0.3554], ["H", 0.0, 0.3333, 0.3554], ["Si", 0.9971, 0.5016, 0.0003], ["Si", 0.163, 0.8317, 0.0017], ["Si", 0.0007, 0.0049, 0.0022], ["Si", 0.1675, 0.3353, 0.0012], ["Si", 0.3299, 0.6719, 0.9976], ["Si", 0.3269, 0.1601, 0.9978], ["Si", 0.5019, 0.508, 0.9993], ["Si", 0.6717, 0.8405, 0.9989], ["Si", 0.5015, 0.0031, 0.0009], ["Si", 0.672, 0.3328, 0.9976], ["Si", 0.8299, 0.6679, 0.0009], ["Si", 0.8312, 0.1647, 0.002], ["C", 0.1647, 0.666, 0.0146], ["C", 0.3325, 0.9994, 0.0143], ["C", 0.1681, 0.169, 0.0149], ["C", 0.3337, 0.5051, 0.0131], ["C", 0.5006, 0.8341, 0.0128], ["C", 0.4995, 0.3335, 0.01], ["C", 0.6664, 0.6712, 0.0151], ["C", 0.8339, 0.0015, 0.0156], ["C", 0.6669, 0.1683, 0.0151], ["C", 0.8318, 0.5017, 0.0141], ["C", 0.9978, 0.8357, 0.0147], ["C", 0.9989, 0.3346, 0.0141], ["Si", 0.1665, 0.6662, 0.0573], ["Si", 0.3333, 0.0001, 0.0571], ["Si", 0.1674, 0.167, 0.0574], ["Si", 0.3337, 0.5017, 0.0566], ["Si", 0.5, 0.8326, 0.0565], ["Si", 0.4999, 0.3329, 0.0557], ["Si", 0.6664, 0.6678, 0.0574], ["Si", 0.8329, 0.9995, 0.0579], ["Si", 0.6667, 0.1673, 0.0574], ["Si", 0.8327, 0.5, 0.057], ["Si", 0.9992, 0.8336, 0.0575], ["Si", 0.9996, 0.3336, 0.0572], ["C", 0.1667, 0.5, 0.0714], ["C", 0.3333, 0.8333, 0.0714], ["C", 0.1667, 1.0, 0.0714], ["C", 0.3333, 0.3333, 0.0714], ["C", 0.5, 0.6667, 0.0714], ["C", 0.5, 0.1667, 0.0714], ["C", 0.6667, 0.5, 0.0714], ["C", 0.8333, 0.8333, 0.0714], ["C", 0.6667, 1.0, 0.0714], ["C", 0.8333, 0.3333, 0.0714], ["C", 0.0, 0.6667, 0.0714], ["C", 0.0, 0.1667, 0.0714], ["Si", 0.1667, 0.5, 0.1145], ["Si", 0.3333, 0.8333, 0.1145], ["Si", 0.1667, 1.0, 0.1145], ["Si", 0.3333, 0.3333, 0.1145], ["Si", 0.5, 0.6667, 0.1145], ["Si", 0.5, 0.1667, 0.1145], ["Si", 0.6667, 0.5, 0.1145], ["Si", 0.8333, 0.8333, 0.1145], ["Si", 0.6667, 1.0, 0.1145], ["Si", 0.8333, 0.3333, 0.1145], ["Si", 0.0, 0.6667, 0.1145], ["Si", 0.0, 0.1667, 0.1145], ["C", 0.1667, 0.6667, 0.1288], ["C", 0.3333, 0.0, 0.1288], ["C", 0.1667, 0.1667, 0.1288], ["C", 0.3333, 0.5, 0.1288], ["C", 0.5, 0.8333, 0.1288], ["C", 0.5, 0.3333, 0.1288], ["C", 0.6667, 0.6667, 0.1288], ["C", 0.8333, 0.0, 0.1288], ["C", 0.6667, 0.1667, 0.1288], ["C", 0.8333, 0.5, 0.1288], ["C", 0.0, 0.8333, 0.1288], ["C", 0.0, 0.3333, 0.1288], ["Si", 0.1667, 0.6667, 0.1717], ["Si", 0.3333, 0.0, 0.1717], ["Si", 0.1667, 0.1667, 0.1717], ["Si", 0.3333, 0.5, 0.1717], ["Si", 0.5, 0.8333, 0.1717], ["Si", 0.5, 0.3333, 0.1717], ["Si", 0.6667, 0.6667, 0.1717], ["Si", 0.8333, 0.0, 0.1717], ["Si", 0.6667, 0.1667, 0.1717], ["Si", 0.8333, 0.5, 0.1717], ["Si", 0.0, 0.8333, 0.1717], ["Si", 0.0, 0.3333, 0.1717], ["C", 1.0, 0.5, 0.1859], ["C", 0.1667, 0.8333, 0.1859], ["C", 0.0, 0.0, 0.1859], ["C", 0.1667, 0.3333, 0.1859], ["C", 0.3333, 0.6667, 0.1859], ["C", 0.3333, 0.1667, 0.1859], ["C", 0.5, 0.5, 0.1859], ["C", 0.6667, 0.8333, 0.1859], ["C", 0.5, 1.0, 0.1859], ["C", 0.6667, 0.3333, 0.1859], ["C", 0.8333, 0.6667, 0.1859], ["C", 0.8333, 0.1667, 0.1859], ["Si", 1.0, 0.5, 0.229], ["Si", 0.1667, 0.8333, 0.229], ["Si", 0.0, 0.0, 0.229], ["Si", 0.1667, 0.3333, 0.229], ["Si", 0.3333, 0.6667, 0.229], ["Si", 0.3333, 0.1667, 0.229], ["Si", 0.5, 0.5, 0.229], ["Si", 0.6667, 0.8333, 0.229], ["Si", 0.5, 1.0, 0.229], ["Si", 0.6667, 0.3333, 0.229], ["Si", 0.8333, 0.6667, 0.229], ["Si", 0.8333, 0.1667, 0.229], ["C", 0.1667, 0.6667, 0.2433], ["C", 0.3333, 0.0, 0.2433], ["C", 0.1667, 0.1667, 0.2433], ["C", 0.3333, 0.5, 0.2433], ["C", 0.5, 0.8333, 0.2433], ["C", 0.5, 0.3333, 0.2433], ["C", 0.6667, 0.6667, 0.2433], ["C", 0.8333, 0.0, 0.2433], ["C", 0.6667, 0.1667, 0.2433], ["C", 0.8333, 0.5, 0.2433], ["C", 0.0, 0.8333, 0.2433], ["C", 0.0, 0.3333, 0.2433], ["H", 0.1667, 0.6667, 0.2676], ["H", 0.3333, 0.0, 0.2676], ["H", 0.1667, 0.1667, 0.2676], ["H", 0.3333, 0.5, 0.2676], ["H", 0.5, 0.8333, 0.2676], ["H", 0.5, 0.3333, 0.2676], ["H", 0.6667, 0.6667, 0.2676], ["H", 0.8333, 0.0, 0.2676], ["H", 0.6667, 0.1667, 0.2676], ["H", 0.8333, 0.5, 0.2676], ["H", 0.0, 0.8333, 0.2676], ["H", 0.0, 0.3333, 0.2676], ["O", 0.0111, 0.7341, 0.9162], ["O", 0.1716, 0.333, 0.9643], ["O", 0.9406, 0.4878, 0.766], ["Si", 0.7254, 0.0777, 0.8219], ["Zr", 0.3906, 0.6224, 0.8073], ["Zr", 0.4332, 0.1138, 0.7233], ["O", 0.131, 0.7467, 0.8043], ["O", 0.6664, 0.3181, 0.6597], ["Si", 0.8613, 0.0134, 0.9427], ["Si", 0.1356, 0.3376, 0.751], ["Zr", 0.6453, 0.4956, 0.6889], ["O", 0.8371, 0.1292, 0.8502], ["O", 0.999, 0.0165, 0.9638], ["O", 0.287, 0.894, 0.9165], ["N", 0.1319, 0.5915, 0.7141], ["O", 0.901, 0.8783, 0.856], ["O", 0.4237, 0.3429, 0.8676], ["O", 0.3387, 0.6519, 0.6601], ["N", 0.1798, 0.1422, 0.899], ["Zr", 0.5377, 0.4932, 0.7565], ["Zr", 0.1666, 0.6634, 0.7554], ["N", 0.55, 0.0241, 0.8315], ["N", 0.6298, 0.6312, 0.7208], ["Si", 0.7547, 0.8325, 0.7868], ["Si", 0.7568, 0.4291, 0.8602], ["Si", 0.675, 0.1755, 0.6732], ["O", 0.7248, 0.5214, 0.7705], ["O", 0.5223, 0.55, 0.9627], ["O", 0.3328, 0.748, 0.8293], ["O", 0.829, 0.1434, 0.9647], ["N", 0.7037, 0.8523, 0.9581], ["O", 0.2158, 0.998, 0.7889], ["Zr", 0.1191, 0.628, 0.844], ["Zr", 0.8587, 0.7235, 0.8891], ["Si", 0.4812, 0.9058, 0.7441], ["O", 0.8166, 0.1749, 0.6599], ["O", 0.907, 0.8349, 0.7965], ["N", 0.0036, 0.7423, 0.7399], ["Zr", 0.1531, 0.1516, 0.6888], ["Si", 0.3959, 0.6375, 0.8841], ["O", 0.3114, 0.6865, 0.9602], ["O", 0.8075, 0.666, 0.9639], ["O", 0.1413, 0.8168, 0.965], ["N", 0.8277, 0.6453, 0.6647], ["N", 0.2146, 0.3451, 0.7174], ["Zr", 0.1983, 0.4913, 0.6859], ["O", 0.5745, 0.1027, 0.8943], ["O", 0.6884, 0.5399, 0.8524], ["O", 0.0672, 0.774, 0.8593], ["Zr", 0.0729, 0.902, 0.825], ["O", 0.6777, 0.6493, 0.9122], ["O", 0.1891, 0.4371, 0.8251], ["O", 0.1488, 0.2394, 0.7794], ["O", 0.7244, 0.9366, 0.8074], ["Zr", 0.1456, 0.9686, 0.9327], ["O", 0.3209, 0.1645, 0.6625], ["Zr", 0.9583, 0.0715, 0.8743], ["O", 0.8152, 0.4885, 0.7163], ["O", 0.9929, 0.5008, 0.9626], ["N", 0.5268, 0.0746, 0.761], ["O", 0.2897, 0.1213, 0.9615], ["Zr", 0.3737, 0.9306, 0.8014], ["O", 0.9119, 0.9178, 0.9138], ["O", 0.2293, 0.0758, 0.726], ["Si", 0.6736, 0.6786, 0.9478], ["O", 0.3513, 0.0744, 0.858], ["O", 0.4986, 0.4862, 0.6598], ["O", 0.9717, 0.992, 0.7124], ["Zr", 0.845, 0.3222, 0.9306], ["Zr", 0.1462, 0.6594, 0.931], ["O", 0.683, 0.8403, 0.6623], ["O", 0.6268, 0.2797, 0.8487], ["O", 0.6654, 0.1863, 0.7094], ["O", 0.5059, 0.7835, 0.9025], ["Si", 0.2229, 0.307, 0.8135], ["O", 0.9059, 0.4829, 0.8425], ["N", 0.4742, 0.6178, 0.8519], ["O", 0.6055, 0.9019, 0.7244], ["O", 0.8186, 0.8977, 0.7538], ["O", 0.527, 0.0337, 0.6609], ["O", 0.7915, 0.4355, 0.8965], ["O", 0.9593, 0.2605, 0.7443], ["O", 0.5131, 0.0123, 0.9642], ["Zr", 0.4846, 0.9351, 0.9234], ["O", 0.2425, 0.6502, 0.883], ["O", 0.7036, 0.3242, 0.9614], ["N", 0.1577, 0.1571, 0.8386], ["O", 0.3461, 0.8892, 0.7226], ["Si", 0.5257, 0.1154, 0.8599], ["O", 0.0187, 0.5028, 0.6603], ["Zr", 0.0422, 0.9457, 0.752], ["Zr", 0.1628, 0.3253, 0.921], ["Si", 0.2828, 0.183, 0.8669], ["O", 0.6, 0.6821, 0.7858], ["O", 0.0098, 0.0149, 0.6581], ["Si", 0.5067, 0.4808, 0.8448], ["O", 0.0539, 0.4412, 0.9145], ["O", 0.2196, 0.502, 0.767], ["O", 0.3353, 0.492, 0.9051], ["O", 0.5137, 0.3354, 0.7265], ["O", 0.1523, 0.8177, 0.661], ["O", 0.1519, 0.3138, 0.6581], ["N", 0.9133, 0.1529, 0.915], ["Si", 0.866, 0.5722, 0.7492], ["Zr", 0.0139, 0.6665, 0.6888], ["N", 0.3935, 0.7852, 0.7724], ["Zr", 0.786, 0.2649, 0.755], ["Zr", 0.741, 0.8469, 0.706], ["N", 0.4157, 0.4161, 0.8084], ["O", 0.7865, 0.2026, 0.7959]]}, "definitions": "The barrier for holes is the channel's valence edge less the insulator's, and that for electrons is the insulator's conduction edge less the channel's. By our own rule, the glass's valence edge passes over one filled level for every 20 anions, which in oxides usually puts it 0.2 to 0.7 eV under the highest, and with nitrogen can put it further. Its conduction edge passes over up to as many empty levels that are spread over fewer than ten atoms.", "run_times": ["r²SCAN and HSE06 on the channel's crystal (8 atoms): 8 s on 16 vCPUs (Intel Xeon).", "melt, quench and vibrations of the glass with PET-MAD, 6 runs (107 atoms): 1,816 to 1,917 s each on 4 vCPUs (AMD EPYC).", "r²SCAN relaxation of the glass in the DFT code, 6 runs (107 atoms): 194 to 818 s each on 16 vCPUs (Intel Xeon).", "levels of the glass in the DFT code, once with HSE06 and twice with dielectric-dependent PBE0, 6 runs (107 atoms): 293 to 1,226 s each on 16 vCPUs (Intel Xeon).", "melt and quench of the insulator on the channel with PET-MAD, 10 runs (278 atoms): 1,260 to 1,897 s each on 16 vCPUs (AMD EPYC).", "r²SCAN relaxation of the stack in the DFT code, 10 runs (374 atoms): 201 to 649 s each on 16 vCPUs (Intel Xeon)."]}